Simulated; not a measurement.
{"series": "Core levels after adsorption of water and the alcohols, ROH, on bare AlN(10-10)", "what_changes": "the group R", "about": "These values are gathered from the members' own records, and the series may have further members that aren't given here. A pair of members is compared in the methods that have both. The methods disagree on it if two put it in opposite orders, each by more than any stated margin, and it's otherwise too close to tell if one is within that margin. Signs are counted likewise. A percentage is null where the mean size is within the margin. Agreement between methods doesn't show that they're right.", "quantities": [{"quantity": "O 1s binding energy from the clean face's vacuum level, in eV", "methods_and_checks": ["Plane-wave PAW DFT in VASP 6.6.1, as the difference of total energies with and without a core hole, corrected on a surface for the hole's periodic images. Each functional takes the same structure, which r²SCAN+rVV10 in our DFT code relaxed, mostly from a learned potential's proposal. Each element's binding energies are tied to one measured line, so the functionals' agreement on their size shows little, and it's their changes between members that test them. The runs have a frozen core, and on our test molecules r²SCAN's 2p shifts of Al, Si, P and S were on average 6 to 7% larger than all-electron PySCF's, by up to 0.6 eV, and some metals' were off by as large a share or more. A small shift whose initial- and final-state parts nearly cancel can be off by a larger one. A member with unlike atoms of an element gives the sort that its note names. Unless the quantity names an element, that atom can be of another element from one member to the next, as the one that binds comes first. Outside metals each face has its own zero, its vacuum level, so a change of binding energy between faces includes that of their potentials, and spectra wouldn't show it as it stands. Members can differ in their site and coverage, and their own records have the known errors."], "members": [{"member": "MeOH", "note": "1s of O in MeOH, bonded to H and C, and to Al of the surface; its sort is unchecked against measurements", "r²SCAN": 539.89, "HSE06": 539.88, "PBEsol": 539.85}, {"member": "EtOH", "note": "1s of O in EtOH, bonded to H and C, and to Al of the surface; its sort is unchecked against measurements", "r²SCAN": 539.66, "HSE06": 539.64, "PBEsol": 539.62}, {"member": "iPrOH", "note": "1s of O in iPrOH, bonded to H and C, and to Al of the surface; its sort is unchecked against measurements", "r²SCAN": 539.48, "HSE06": 539.47, "PBEsol": 539.45}], "agreement": {"margin": 0.1, "all methods": {"on_each_member's_sign": {"agree": 3, "disagree": 0}, "on_each_pair's_order": {"agree": 3, "disagree": 0}}, "HSE06 against r²SCAN": {"on_each_member's_sign": {"agree": 3, "disagree": 0}, "on_each_pair's_order": {"agree": 3, "disagree": 0}, "mean_difference": -0.0133, "mean_absolute_difference_as_percent_of_the_mean_size": 0.0, "mean_absolute_difference_in_changes_between_members_as_percent_of_their_mean_size": 2.4}, "PBEsol against r²SCAN": {"on_each_member's_sign": {"agree": 3, "disagree": 0}, "on_each_pair's_order": {"agree": 3, "disagree": 0}, "mean_difference": -0.0367, "mean_absolute_difference_as_percent_of_the_mean_size": 0.0, "mean_absolute_difference_in_changes_between_members_as_percent_of_their_mean_size": 2.4}}}, {"quantity": "shift of the named atom's line from the free molecule's, in eV", "methods_and_checks": ["Plane-wave PAW DFT in VASP 6.6.1, as the difference of total energies with and without a core hole, corrected on a surface for the hole's periodic images. Each functional takes the same structure, which r²SCAN+rVV10 in our DFT code relaxed, mostly from a learned potential's proposal. Each element's binding energies are tied to one measured line, so the functionals' agreement on their size shows little, and it's their changes between members that test them. The runs have a frozen core, and on our test molecules r²SCAN's 2p shifts of Al, Si, P and S were on average 6 to 7% larger than all-electron PySCF's, by up to 0.6 eV, and some metals' were off by as large a share or more. A small shift whose initial- and final-state parts nearly cancel can be off by a larger one. A member with unlike atoms of an element gives the sort that its note names. Unless the quantity names an element, that atom can be of another element from one member to the next, as the one that binds comes first. Outside metals each face has its own zero, its vacuum level, so a change of binding energy between faces includes that of their potentials, and spectra wouldn't show it as it stands. Members can differ in their site and coverage, and their own records have the known errors."], "members": [{"member": "MeOH", "note": "1s of O in MeOH, bonded to H and C, and to Al of the surface; counted from free MeOH's O bonded to H and C; its sort is unchecked against measurements", "r²SCAN": 0.79, "HSE06": 0.78, "PBEsol": 0.67}, {"member": "EtOH", "note": "1s of O in EtOH, bonded to H and C, and to Al of the surface; counted from free EtOH's O bonded to H and C; its sort is unchecked against measurements", "r²SCAN": 0.89, "HSE06": 0.88, "PBEsol": 0.78}, {"member": "iPrOH", "note": "1s of O in iPrOH, bonded to H and C, and to Al of the surface; counted from free iPrOH's O bonded to H and C; its sort is unchecked against measurements", "r²SCAN": 0.98, "HSE06": 0.97, "PBEsol": 0.88}], "agreement": {"margin": 0.1, "all methods": {"on_each_member's_sign": {"agree": 3, "disagree": 0}, "on_each_pair's_order": {"agree": 1, "disagree": 0, "too_close_to_tell": 2}}, "HSE06 against r²SCAN": {"on_each_member's_sign": {"agree": 3, "disagree": 0}, "on_each_pair's_order": {"agree": 1, "disagree": 0, "too_close_to_tell": 2}, "mean_difference": -0.01, "mean_absolute_difference_as_percent_of_the_mean_size": 1.1, "mean_absolute_difference_in_changes_between_members_as_percent_of_their_mean_size": 0.0}, "PBEsol against r²SCAN": {"on_each_member's_sign": {"agree": 3, "disagree": 0}, "on_each_pair's_order": {"agree": 1, "disagree": 0, "too_close_to_tell": 2}, "mean_difference": -0.11, "mean_absolute_difference_as_percent_of_the_mean_size": 12.4, "mean_absolute_difference_in_changes_between_members_as_percent_of_their_mean_size": 10.5}}}, {"quantity": "C 1s binding energy from the clean face's vacuum level, in eV", "methods_and_checks": ["Plane-wave PAW DFT in VASP 6.6.1, as the difference of total energies with and without a core hole, corrected on a surface for the hole's periodic images. Each functional takes the same structure, which r²SCAN+rVV10 in our DFT code relaxed, mostly from a learned potential's proposal. Each element's binding energies are tied to one measured line, so the functionals' agreement on their size shows little, and it's their changes between members that test them. The runs have a frozen core, and on our test molecules r²SCAN's 2p shifts of Al, Si, P and S were on average 6 to 7% larger than all-electron PySCF's, by up to 0.6 eV, and some metals' were off by as large a share or more. A small shift whose initial- and final-state parts nearly cancel can be off by a larger one. A member with unlike atoms of an element gives the sort that its note names. Unless the quantity names an element, that atom can be of another element from one member to the next, as the one that binds comes first. Outside metals each face has its own zero, its vacuum level, so a change of binding energy between faces includes that of their potentials, and spectra wouldn't show it as it stands. Members can differ in their site and coverage, and their own records have the known errors."], "members": [{"member": "MeOH", "note": "1s of C in MeOH, bonded to 3 H and O; its sort is unchecked against measurements", "r²SCAN": 292.29, "HSE06": 292.38, "PBEsol": 292.13}, {"member": "EtOH", "note": "1s of C in EtOH, bonded to 2 H, O and C; its sort is unchecked against measurements", "r²SCAN": 292.34, "HSE06": 292.44, "PBEsol": 292.23}, {"member": "iPrOH", "note": "1s of C in iPrOH, bonded to H, O and 2 C; its sort is unchecked against measurements", "r²SCAN": 292.29, "HSE06": 292.41, "PBEsol": 292.23}], "agreement": {"margin": 0.1, "all methods": {"on_each_member's_sign": {"agree": 3, "disagree": 0}, "on_each_pair's_order": {"agree": 0, "disagree": 0, "too_close_to_tell": 3}}, "HSE06 against r²SCAN": {"on_each_member's_sign": {"agree": 3, "disagree": 0}, "on_each_pair's_order": {"agree": 0, "disagree": 0, "too_close_to_tell": 3}, "mean_difference": 0.103, "mean_absolute_difference_as_percent_of_the_mean_size": 0.0, "mean_absolute_difference_in_changes_between_members_as_percent_of_their_mean_size": null}, "PBEsol against r²SCAN": {"on_each_member's_sign": {"agree": 3, "disagree": 0}, "on_each_pair's_order": {"agree": 0, "disagree": 0, "too_close_to_tell": 3}, "mean_difference": -0.11, "mean_absolute_difference_as_percent_of_the_mean_size": 0.0, "mean_absolute_difference_in_changes_between_members_as_percent_of_their_mean_size": null}}}, {"quantity": "shift from the substrate's own line, of a surface atom that the species has changed, in eV", "methods_and_checks": ["Plane-wave PAW DFT in VASP 6.6.1, as the difference of total energies with and without a core hole, corrected on a surface for the hole's periodic images. Each functional takes the same structure, which r²SCAN+rVV10 in our DFT code relaxed, mostly from a learned potential's proposal. Each element's binding energies are tied to one measured line, so the functionals' agreement on their size shows little, and it's their changes between members that test them. The runs have a frozen core, and on our test molecules r²SCAN's 2p shifts of Al, Si, P and S were on average 6 to 7% larger than all-electron PySCF's, by up to 0.6 eV, and some metals' were off by as large a share or more. A small shift whose initial- and final-state parts nearly cancel can be off by a larger one. A member with unlike atoms of an element gives the sort that its note names. Unless the quantity names an element, that atom can be of another element from one member to the next, as the one that binds comes first. Outside metals each face has its own zero, its vacuum level, so a change of binding energy between faces includes that of their potentials, and spectra wouldn't show it as it stands. Members can differ in their site and coverage, and their own records have the known errors."], "members": [{"member": "MeOH", "note": "2p3/2 of surface Al bonded to 3 N, and to O of the species; its sort is unchecked against measurements", "r²SCAN": 0.64, "HSE06": 0.67, "PBEsol": 0.61}, {"member": "EtOH", "note": "2p3/2 of surface Al bonded to 3 N, and to O of the species; its sort is unchecked against measurements", "r²SCAN": 0.62, "HSE06": 0.66, "PBEsol": 0.6}, {"member": "iPrOH", "note": "2p3/2 of surface Al bonded to 3 N, and to O of the species; its sort is unchecked against measurements", "r²SCAN": 0.58, "HSE06": 0.62, "PBEsol": 0.56}], "agreement": {"margin": 0.1, "all methods": {"on_each_member's_sign": {"agree": 3, "disagree": 0}, "on_each_pair's_order": {"agree": 0, "disagree": 0, "too_close_to_tell": 3}}, "HSE06 against r²SCAN": {"on_each_member's_sign": {"agree": 3, "disagree": 0}, "on_each_pair's_order": {"agree": 0, "disagree": 0, "too_close_to_tell": 3}, "mean_difference": 0.0367, "mean_absolute_difference_as_percent_of_the_mean_size": 6.0, "mean_absolute_difference_in_changes_between_members_as_percent_of_their_mean_size": null}, "PBEsol against r²SCAN": {"on_each_member's_sign": {"agree": 3, "disagree": 0}, "on_each_pair's_order": {"agree": 0, "disagree": 0, "too_close_to_tell": 3}, "mean_difference": -0.0233, "mean_absolute_difference_as_percent_of_the_mean_size": 3.8, "mean_absolute_difference_in_changes_between_members_as_percent_of_their_mean_size": null}}}]}